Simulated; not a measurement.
{"formula": "ScTi2Sn", "space_group": "Cmcm", "property": "surface energy and work function", "of": {"face": "(0 1 0)", "termination": "Sc, with Sn at 0.57 Å beneath it as cut"}, "method": {"name": "r²SCAN on a slab", "program": "dft", "known_error": "In our r²SCAN tests, work functions were 0.2 eV too low on average and up to 0.7 (37 faces of 16 crystals), and five elements' mean surface energies within 21% of measurement; compounds' are untested."}, "notes": ["The surface stress is rough: in our test on one face of a metal, it went from 0.8 to 1.9 N/m with the mesh and the thickness.", "The cut breaks 12.0 Sc–Sn (3.01 Å) bonds per nm², for the two new faces together.", "The slab is bare and stoichiometric. A learned potential (PET-OMat) chose its cut and starting positions, from which r²SCAN relaxed it. A reconstruction may have been missed, and no other thickness was tried.", "The values leave out spin–orbit coupling."], "structure": {"cell": {"a": 4.087, "b": 19.675, "c": 4.085}, "sites": [["Sc", "4c", 0, 0.188, 0.25], ["Ti", "4c", 0, 0.5492, 0.25], ["Ti", "4c", 0, 0.9494, 0.25], ["Sn", "4c", 0, 0.3409, 0.25]], "relaxed_in": "r²SCAN", "starting_structure": "a calculated one from the Alexandria database", "slab": {"atoms": 16, "thickness_A": 19.7, "surface_cell": {"a": 4.09, "b": 4.08, "gamma": 90.0}}}, "values": {"surface_energy_J_per_m2": 0.85, "work_function_eV": 3.26, "tensile_surface_stress_averaged_over_directions_N_per_m": 0.7, "outer_atoms_move_out_from_slab_middle_A": {"Sc": -0.15}}, "ground_state": {"method": "r²SCAN", "program": "dft", "energy_above_hull_meV_per_atom": 0, "magnetic_order": "none"}, "run_times": {"this_property": ["The learned potential PET-OMat, first guess at the structure, which DFT may not use (8 atoms): 13 s on 4 vCPUs (Intel Xeon).", "The learned potential PET-OMat, screening and relaxations of candidate slabs, 3 runs (at most 112 atoms): from 31 s (1 face) to 1.9 min (14 faces) on 16 vCPUs (AMD EPYC), summing to 3.1 min.", "r²SCAN relaxation in a fixed cell, 3 runs (cell with vacuum): from 70 s (16 atoms, 81 k-points, 5 steps) to 5.5 min (24 atoms, 36 k-points, 7 steps) on 4 vCPUs (Intel Xeon), summing to 9.1 min.", "r²SCAN relaxation in a fixed cell (24 atoms, 36 k-points, cell with vacuum, 5 steps): 1.7 min on 16 vCPUs (Intel Xeon).", "r²SCAN single point, 5 runs: from 44 s (8 atoms, 1,372 k-points) to 4.3 min (24 atoms, 84 k-points, cell with vacuum) on 4 vCPUs, summing to 10 min.", "r²SCAN single point, 2 runs: 12 s (8 atoms, 1,428 k-points) and 97 s (24 atoms, 84 k-points, cell with vacuum) on 16 vCPUs.", "Together these used 3.1 vCPU-hours.", "These runs were for 4 cuts of its faces together."]}}